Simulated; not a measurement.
{"formula": "Gd3Ni19B10", "space_group": "C2/m", "property": "relaxed structure and formation energy", "method": {"name": "r²SCAN", "program": "dft", "known_error": "On alloys and other crystals with few anions or none in our tests, it missed measured formation enthalpies by 0.05 eV per atom and volumes by 1.5% on average. Its competing phases and elements may have used any of our builds. Put on one zero, their energies agreed within 0.13 meV per atom in nine of ten, but about one magnetic run in fifty ended in another state."}, "notes": ["A learned potential took the relaxation's first steps, and DFT finished it. No distortion of lower symmetry was looked for, except any that an order of spins or orbitals brings, so the crystal may be unstable against one.", "The hull is built from a list of measured and predicted phases of these elements, in the same method. Most of those were relaxed by a learned potential and then loosely by DFT, which in a few left the potential's cell as it was.", "In our tests the cohesive energies of 22 transition metals missed by 0.4 eV per atom on average, and a compound carries its elements' errors in proportion.", "The states at the Fermi level are averaged over about 0.1 eV.", "A label such as Gd1 counts that element's sites, in the structure's order.", "Our list of phases has no other structure of this formula, so none was compared.", "r²SCAN can choose the wrong magnetic order in a metal."], "caution": "Some of these results are doubtful; see the notes after them.", "values": {"formation_energy_eV_per_atom": -0.41, "energy_above_hull_meV_per_atom": 20, "cohesive_energy_eV_per_atom": 5.48, "band_gap_eV": 0.0, "states_at_fermi_level_per_eV_per_atom": 0.52, "unenhanced_sommerfeld_coefficient_mJ_per_K2_per_mol_of_atoms": 1.23, "density_g_per_cm3": 8.62, "volume_Å3_per_atom": 10.21, "magnetic_order": "ferromagnetic", "kind_of_order_is_decided_in_this_method": false, "net_moment_μB_per_formula_unit": 21.38, "dimensions_of_bonding": 3, "is_polar": false, "nearest_neighbours_Å": {"B–B": 1.8, "Ni–B": 2.03, "Gd–Ni": 2.78, "Gd–B": 2.79}, "neighbours": {"Gd1": "14 Ni at 2.78 to 2.87 Å", "Gd2": "6 B (2 at 2.79, 2 at 2.87 and 2 at 2.93 Å), 14 Ni at 2.80 to 3.13 Å and 1 Gd at 3.53 Å", "Ni1": "4 B at 2.25 Å, 8 Ni (2 at 2.39, 4 at 2.54 and 2 at 2.78 Å) and 2 Gd at 2.87 Å", "Ni2": "4 B (2 at 2.09 and 2 at 2.27 Å), 4 Ni (1 at 2.39, 2 at 2.40 and 1 at 2.49 Å) and 2 Gd at 2.78 and 2.83 Å", "Ni3 and Ni4": "4 B at 2.03 to 2.12 Å, 7 Ni at 2.43 to 2.78 Å and 2 Gd at 2.80 to 3.13 Å", "Ni5": "3 B (1 at 2.06, 1 at 2.08 and 1 at 2.16 Å), 7 Ni at 2.39 to 2.84 Å and 3 Gd (1 at 2.86, 1 at 2.96 and 1 at 3.05 Å)", "Ni6": "4 B at 2.06 to 2.14 Å, 6 Ni at 2.37 to 2.55 Å and 2 Gd at 2.78 and 2.83 Å", "Ni7": "4 B at 2.12 to 2.33 Å, 7 Ni at 2.37 to 2.64 Å and 2 Gd at 2.96 and 3.12 Å", "B1": "6 Ni (2 at 2.04, 2 at 2.06 and 2 at 2.08 Å), 1 B at 2.08 Å and 2 Gd at 2.93 Å", "B2": "8 Ni at 2.03 to 2.33 Å and 1 Gd at 2.79 Å", "B3": "1 B at 1.80 Å, 7 Ni at 2.08 to 2.25 Å and 1 Gd at 2.87 Å"}, "lowest_mixture_of_other_formulas": [{"formula": "GdNi12B6", "space_group": "Cmc2_1", "share_of_atoms": 0.693, "formation_energy_eV_per_atom": -0.397, "structure_is_from": "the Materials Project"}, {"formula": "GdNi2B2", "space_group": "C2/c", "share_of_atoms": 0.182, "formation_energy_eV_per_atom": -0.549, "structure_is_by_analogy": true}, {"formula": "GdNi4B", "space_group": "P6/mmm", "share_of_atoms": 0.125, "formation_energy_eV_per_atom": -0.437, "structure_is_from": "the Materials Project"}], "energy_above_that_mixture_meV_per_atom": 20}, "structure": {"cell": {"a": 13.064, "b": 8.705, "c": 5.746, "beta": 91.42}, "sites": [["Gd", "2a", 0, 0, 0], ["Gd", "4i", 0.3748, 0, 0.6099], ["Ni", "2c", 0, 0, 0.5], ["Ni", "4i", 0.163, 0, 0.6993], ["Ni", "4i", 0.1843, 0, 0.2697], ["Ni", "4i", 0.3784, 0, 0.1227], ["Ni", "8j", 0.0297, 0.2573, 0.6987], ["Ni", "8j", 0.1285, 0.2501, 0.0739], ["Ni", "8j", 0.2182, 0.2631, 0.6991], ["B", "4g", 0, 0.3804, 0], ["B", "8j", 0.1186, 0.1807, 0.4305], ["B", "8j", 0.2453, 0.1032, 0.9737]], "relaxed_in": "r²SCAN", "before_relaxation": {"source": "a calculated one from the Materials Project", "space_group": "C2/m", "cell": {"a": 13.112, "b": 8.708, "c": 5.757, "beta": 91.4}, "sites": [["Gd", "2a", 0, 0, 0], ["Gd", "4i", 0.3744, 0, 0.612], ["Ni", "2c", 0, 0, 0.5], ["Ni", "4i", 0.1628, 0, 0.7016], ["Ni", "4i", 0.1827, 0, 0.2713], ["Ni", "4i", 0.3781, 0, 0.1237], ["Ni", "8j", 0.0293, 0.2585, 0.6989], ["Ni", "8j", 0.1285, 0.2502, 0.0738], ["Ni", "8j", 0.2184, 0.2632, 0.6987], ["B", "4g", 0, 0.3832, 0], ["B", "8j", 0.1182, 0.1817, 0.4315], ["B", "8j", 0.2454, 0.1026, 0.9752]]}}, "notes_on_the_results": {"notes": ["The formation energy is relative to ferromagnetic hcp Gd, ferromagnetic fcc Ni and α-rhombohedral B.", "The relaxed crystal is itself among the listed phases, one from the Materials Project, and the Materials Project or the COD lists a sample in its space group.", "The magnetic order is undecided, since the lowest states are too close to rank with confidence."]}, "run_times": {"relaxation_and_ground_state": ["The learned potential PET-OMat, first guess at the structure, which DFT may not use (32 atoms): 12 s on 4 vCPUs (Intel Xeon).", "r²SCAN single point, 19 runs (spin-polarised): from 25 s (32 atoms, 96 k-points, light settings) to 2.7 min (64 atoms, 144 k-points) on 16 vCPUs (AMD EPYC), summing to 20 min.", "r²SCAN relaxation (32 atoms, 120 k-points, spin-polarised, 6 steps): 84 s on 16 vCPUs (AMD EPYC).", "r²SCAN single point with band energies, 2 runs (32 atoms, 288 k-points, spin-polarised): 1.8 min (bands at 104 k-points) and 2.0 min (bands at 103 k-points) on 16 vCPUs (AMD EPYC).", "Together these used 6.6 vCPU-hours."]}}